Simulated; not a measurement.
{"formula": "LiBiCdF6", "space_group": "P-31c", "property": "electric field gradients and quadrupole couplings", "method": {"name": "r²SCAN", "program": "dft", "known_error": "In our tests on 74 crystals, 83 quadrupole couplings of various elements lay typically 10% from the measured ones, and within 25% four times in five, though small ones can be far off."}, "notes": ["The gradients are for atoms at rest. Vzz is the tensor's principal value of largest size. A coupling is the size of eQVzz/h, for the isotope's tabulated quadrupole moment Q (Stone, IAEA, INDC(NDS)-0833, 2021, and for Bi arXiv:2503.19488). The gradients are calculated with harder PAW data than usual, which can change the gradients at elements other than Bi by about a tenth.", "Spin–orbit coupling is left out, which can move the gradients at and beside Bi. In our tests it moved some heavy elements' by next to nothing, and Bi's in Bi₂Se₃ by over half.", "The remaining notes are on the crystal's structure and ground state.", "Without spin–orbit coupling, the gap in r²SCAN of a compound of Pb, Bi or Po can be far wider than the real one, as it is in PbTe and Bi₂Te₃.", "With spin–orbit coupling a gap in r²SCAN is usually too narrow, so it needn't be nearer the real one than the gap without."], "values": {"sites": {"Li": {"Vzz_1e21_V_per_m2": -0.04, "asymmetry": 0.0, "isotope": "7Li", "quadrupole_coupling_size_MHz": 0.039, "highest_NQR_line_MHz": 0.019}, "Bi": {"Vzz_1e21_V_per_m2": -3.27, "asymmetry": 0.0, "Vzz_axis": "along c", "isotope": "209Bi", "quadrupole_coupling_size_MHz": 33.4, "highest_NQR_line_MHz": 5.57}, "Cd": {"Vzz_1e21_V_per_m2": 3.93, "asymmetry": 0.0}, "F": {"Vzz_1e21_V_per_m2": 6.35, "asymmetry": 0.76}}}, "structure": {"cell": {"a": 5.427, "c": 9.961}, "sites": [["Li", "2c", "1/3", "2/3", 0.25], ["Bi", "2b", 0, 0, 0], ["Cd", "2d", "2/3", "1/3", 0.25], ["F", "12i", 0.0255, 0.3533, 0.1338]], "relaxed_in": "r²SCAN", "starting_structure": "a calculated one from the Alexandria database"}, "ground_state": {"method": "r²SCAN", "program": "dft", "energy_above_hull_meV_per_atom": 58, "magnetic_order": "none"}, "notes_on_the_results": {"notes": ["By Löwdin's projections, Bi's p orbital along the axis of Vzz holds 0.41 electrons, and the two across it 0.40 each on average. These counts move charge from anions to cations, so they compare only between sites with like neighbours, and to about 0.03 electron. In our tests an imbalance of under 0.2 electron followed the gradient poorly."]}, "run_times": {"this_property": ["r²SCAN single point with electric field gradients (18 atoms, 196 k-points, 800 eV cutoff): 50 s on 4 vCPUs (Intel Xeon).", "r²SCAN single point (18 atoms, 196 k-points): 22 s on 4 vCPUs (Intel Xeon).", "Together these used 4.8 vCPU-minutes."]}}